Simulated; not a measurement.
{"formula": "Ba2BiO4", "space_group": "C2", "property": "second-order optical susceptibility", "method": {"name": "r²SCAN perturbation theory to third order, for the electrons at low frequency with the ions held", "program": "The DFT code, with our own scripts for the figures over directions", "known_error": "The error of these figures isn't known, since our tests against measurement counted no such run."}, "notes": ["The response has local fields but no excitons, and keeps r²SCAN's own gap, which is about 0.4 eV on its k-mesh, though a mesh can miss the band edges.", "Where a cation has a lone pair, as Pb, Bi and Sn can, r²SCAN can greatly overstate the polar distortion, as it did in PbTiO₃ and Sn₂P₂S₆.", "The values leave out spin–orbit coupling.", "The remaining notes are on the crystal's structure and ground state.", "The ground state's two gaps alone don't show whether spin–orbit coupling has inverted the bands."], "caution": "Some of these results are doubtful; see the notes after them.", "values": {"powder_d_pm_per_V": null, "largest_d_with_pump_and_harmonic_polarised_alike_pm_per_V": null}, "structure": {"cell": {"a": 27.573, "b": 6.209, "c": 6.211, "beta": 103}, "sites": [["Ba", "4c", 0.0516, 0, 0.2902], ["Ba", "4c", 0.0522, 0.5297, 0.8173], ["Ba", "4c", 0.1984, 0.0335, 0.4581], ["Ba", "4c", 0.1993, 0.5081, 0.9323], ["Bi", "4c", 0.125, 0.0197, 0.8742], ["Bi", "4c", 0.1251, 0.5166, 0.3774], ["O", "4c", 0.041, 0.5565, 0.2634], ["O", "4c", 0.0452, 0.9921, 0.8257], ["O", "4c", 0.1135, 0.258, 0.6217], ["O", "4c", 0.1252, 0.2604, 0.1154], ["O", "4c", 0.125, 0.7772, 0.6348], ["O", "4c", 0.1342, 0.779, 0.1231], ["O", "4c", 0.2045, 0.0532, 0.9211], ["O", "4c", 0.2112, 0.467, 0.5213]], "relaxed_in": "r²SCAN", "starting_structure": "a guess, made by putting other elements into another crystal's structure, and relaxing or resizing it with learned potentials"}, "ground_state": {"method": "r²SCAN", "program": "dft", "energy_above_hull_meV_per_atom": 0, "magnetic_order": "none"}, "notes_on_the_results": {"notes": ["This run failed a check, so its figures are only in these notes, as calculated, and aren't given as values. In r²SCAN the gap is only 0.28 eV, which is too small for us to rely on a response of third order. The program's own bound on the numerical error of its third-order response, in r²SCAN, stayed over a quarter of the largest entry on the meshes that were tried.", "d = χ⁽²⁾/2 in pm/V, with x along a, y along b and z normal to both: d₂₃ = −12.8, d₂₂ = −3.68, d₁₄ = +1.98, d₁₆ = −0.36, and symmetry gives the rest.", "Kurtz and Perry's root mean square over orientations, as for a powder, is 9.00 pm/V. With the pump and its harmonic polarised alike, d reaches 15.9 pm/V, at θ = 38° from z and φ = 101° from x.", "The electrons' refractive index at low frequency is 2.146 for light polarised at θ = 76° from z and φ = 0° from x; 2.904 along c; 2.962 along b (x lies along a, and z is normal to a and b). Miller's ratio, the powder's d over the cube of the mean susceptibility of 6.27, is 0.036 pm/V.", "The k-points, the basis and the real-space grids leave an error of up to about 58% of the largest entry of χ⁽²⁾. That is the program's own bound, whose part from the k-points was 2 to 25 times the true error in our tests.", "The remaining notes are on the crystal's structure and ground state.", "The crystal's relaxation began in space group P1 with 28 atoms in the primitive cell, and ended within 0.03 Å of the higher symmetry of space group C2.", "In r²SCAN, a gap as narrow as this crystal's is often half the real one, or less."]}, "run_times": {"this_property": ["r²SCAN DFPT Raman tensors and χ⁽²⁾ with their ground state, 2 runs (28 atoms): 60 min (32 k-points, 6×6×6 k-mesh for the field's response in a reduced basis) and 4.5 h (75 k-points, 8×8×8 k-mesh for the field's response in a reduced basis) on 32 vCPUs.", "r²SCAN DFPT Raman tensors and χ⁽²⁾ with their ground state, stopped by an error (28 atoms, 147 k-points): 58 min on 16 vCPUs (Intel Xeon).", "Together these used 192 vCPU-hours."]}}